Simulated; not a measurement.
{"formula": "CdC7H2O6·3H2O", "space_group": "P1", "property": "infrared spectrum", "method": {"name": "r²SCAN, from the harmonic vibrations at Γ and the Born charges", "program": "dft", "known_error": "In our tests of r²SCAN on 200 measured infrared and Raman lines of 41 crystals, half of the frequencies were within 1.6% and nine in ten within 7%, soft ones worst, but no intensity was compared with a measurement."}, "notes": ["By symmetry, the optical modes are 72A, seen in both Raman and infrared spectra.", "Only a few kinds of bond are examined in naming a mode's motion, so it may also stretch others.", "The lines are at their harmonic, transverse frequencies. Stability away from Γ wasn't calculated. Intensities are areas, averaged over directions and for a mole of the formula as it's written. A relative one has the largest as 100. Only the main shares of the kinetic energy are given.", "Harmonic stretches of bonds to H lie several per cent above the real ones.", "The remaining notes are on the crystal's structure and ground state.", "The gap in r²SCAN is typically 20 to 30% too narrow, by our tests."], "values": {"infrared_active_lines": 72, "strongest_line_cm-1": 3455, "its_intensity_km_per_mol": 2462, "total_intensity_km_per_mol": 15655, "highest_polar_longitudinal_frequency_cm-1": 3717, "lines": [{"frequency_cm-1": 78, "symmetry": "A", "relative_intensity": 0, "raman_active": true, "kinetic_energy": "O 44%, C 27%, Cd 26%"}, {"frequency_cm-1": 81, "symmetry": "A", "relative_intensity": 0, "raman_active": true, "kinetic_energy": "O 63%, Cd 18%"}, {"frequency_cm-1": 97, "symmetry": "A", "relative_intensity": 0, "raman_active": true, "kinetic_energy": "O 68%, C 16%"}, {"frequency_cm-1": 101, "symmetry": "A", "relative_intensity": 1, "raman_active": true, "kinetic_energy": "O 72%, Cd 16%"}, {"frequency_cm-1": 111, "symmetry": "A", "relative_intensity": 1, "raman_active": true, "kinetic_energy": "O 70%, C 16%"}, {"frequency_cm-1": 117, "symmetry": "A", "relative_intensity": 0, "raman_active": true, "kinetic_energy": "O 72%", "motion": "shifts H₂O groups"}, {"frequency_cm-1": 121, "symmetry": "A", "relative_intensity": 0, "raman_active": true, "kinetic_energy": "O 71%"}, {"frequency_cm-1": 132, "symmetry": "A", "relative_intensity": 0, "raman_active": true, "kinetic_energy": "O 89%", "motion": "bends C₇H₂O₆ groups"}, {"frequency_cm-1": 139, "symmetry": "A", "relative_intensity": 1, "raman_active": true, "kinetic_energy": "O 70%"}, {"frequency_cm-1": 156, "symmetry": "A", "relative_intensity": 2, "raman_active": true, "kinetic_energy": "O 61%, C 28%"}, {"frequency_cm-1": 161, "symmetry": "A", "relative_intensity": 0, "raman_active": true, "kinetic_energy": "O 54%, Cd 25%, C 16%"}, {"frequency_cm-1": 176, "symmetry": "A", "relative_intensity": 3, "raman_active": true, "kinetic_energy": "O 76%, C 16%"}, {"frequency_cm-1": 184, "symmetry": "A", "relative_intensity": 0, "raman_active": true, "kinetic_energy": "O 56%, C 33%"}, {"frequency_cm-1": 192, "symmetry": "A", "relative_intensity": 1, "raman_active": true, "kinetic_energy": "O 56%, C 32%"}, {"frequency_cm-1": 208, "symmetry": "A", "relative_intensity": 0, "raman_active": true, "kinetic_energy": "O 63%, C 28%", "motion": "bends C₇H₂O₆ groups"}, {"frequency_cm-1": 220, "symmetry": "A", "relative_intensity": 2, "raman_active": true, "kinetic_energy": "O 72%, C 20%"}, {"frequency_cm-1": 227, "symmetry": "A", "relative_intensity": 0, "raman_active": true, "kinetic_energy": "O 83%"}, {"frequency_cm-1": 231, "symmetry": "A", "relative_intensity": 2, "raman_active": true, "kinetic_energy": "O 77%"}, {"frequency_cm-1": 251, "symmetry": "A", "relative_intensity": 1, "raman_active": true, "kinetic_energy": "O 84%", "motion": "shifts H₂O groups"}, {"frequency_cm-1": 280, "symmetry": "A", "relative_intensity": 0, "raman_active": true, "kinetic_energy": "O 79%", "motion": "bends C₇H₂O₆ groups"}, {"frequency_cm-1": 312, "symmetry": "A", "relative_intensity": 2, "raman_active": true, "kinetic_energy": "O 82%", "motion": "shifts H₂O groups"}, {"frequency_cm-1": 332, "symmetry": "A", "relative_intensity": 0, "raman_active": true, "kinetic_energy": "O 83%", "motion": "shifts H₂O groups"}, {"frequency_cm-1": 387, "symmetry": "A", "relative_intensity": 0, "raman_active": true, "kinetic_energy": "O 75%, C 21%", "motion": "bends C₇H₂O₆ groups"}, {"frequency_cm-1": 410, "symmetry": "A", "relative_intensity": 0, "raman_active": true, "kinetic_energy": "O 70%, C 28%", "motion": "bends C₇H₂O₆ groups"}, {"frequency_cm-1": 457, "symmetry": "A", "relative_intensity": 3, "raman_active": true, "kinetic_energy": "H 88%", "motion": "turns H₂O groups"}, {"frequency_cm-1": 465, "symmetry": "A", "relative_intensity": 9, "raman_active": true, "kinetic_energy": "H 83%", "motion": "turns H₂O groups"}, {"frequency_cm-1": 478, "symmetry": "A", "relative_intensity": 1, "raman_active": true, "kinetic_energy": "C 46%, O 42%", "motion": "bends C₇H₂O₆ groups"}, {"frequency_cm-1": 483, "symmetry": "A", "relative_intensity": 0, "raman_active": true, "kinetic_energy": "O 48%, C 40%", "motion": "bends C₇H₂O₆ groups"}, {"frequency_cm-1": 513, "symmetry": "A", "relative_intensity": 0, "raman_active": true, "kinetic_energy": "C 53%, O 40%", "motion": "bends C₇H₂O₆ groups"}, {"frequency_cm-1": 544, "symmetry": "A", "relative_intensity": 1, "raman_active": true, "kinetic_energy": "O 56%, C 36%", "motion": "bends C₇H₂O₆ groups"}, {"frequency_cm-1": 555, "symmetry": "A", "relative_intensity": 4, "raman_active": true, "kinetic_energy": "C 63%, O 29%", "motion": "bends C₇H₂O₆ groups"}, {"frequency_cm-1": 569, "symmetry": "A", "relative_intensity": 11, "raman_active": true, "kinetic_energy": "H 85%", "motion": "turns H₂O groups"}, {"frequency_cm-1": 621, "symmetry": "A", "relative_intensity": 8, "raman_active": true, "kinetic_energy": "H 56%, O 23%, C 21%"}, {"frequency_cm-1": 644, "symmetry": "A", "relative_intensity": 5, "raman_active": true, "kinetic_energy": "H 47%, O 31%, C 22%", "motion": "bends C₇H₂O₆ groups"}, {"frequency_cm-1": 686, "symmetry": "A", "relative_intensity": 12, "raman_active": true, "kinetic_energy": "H 94%", "motion": "turns H₂O groups"}, {"frequency_cm-1": 715, "symmetry": "A", "relative_intensity": 13, "raman_active": true, "kinetic_energy": "H 80%", "motion": "turns H₂O groups"}, {"frequency_cm-1": 726, "symmetry": "A", "relative_intensity": 2, "raman_active": true, "kinetic_energy": "H 53%, C 37%", "motion": "bends C₇H₂O₆ groups"}, {"frequency_cm-1": 740, "symmetry": "A", "relative_intensity": 2, "raman_active": true, "kinetic_energy": "C 47%, O 41%", "motion": "bends C₇H₂O₆ groups"}, {"frequency_cm-1": 758, "symmetry": "A", "relative_intensity": 6, "raman_active": true, "kinetic_energy": "H 77%", "motion": "turns H₂O groups"}, {"frequency_cm-1": 798, "symmetry": "A", "relative_intensity": 2, "raman_active": true, "kinetic_energy": "C 58%, O 26%, H 16%", "motion": "bends C₇H₂O₆ groups"}, {"frequency_cm-1": 807, "symmetry": "A", "relative_intensity": 4, "raman_active": true, "kinetic_energy": "C 69%, H 20%", "motion": "bends C₇H₂O₆ groups"}, {"frequency_cm-1": 813, "symmetry": "A", "relative_intensity": 2, "raman_active": true, "kinetic_energy": "C 51%, O 28%, H 21%", "motion": "bends C₇H₂O₆ groups"}, {"frequency_cm-1": 820, "symmetry": "A", "relative_intensity": 3, "raman_active": true, "kinetic_energy": "H 62%, O 21%, C 17%", "motion": "turns H₂O groups"}, {"frequency_cm-1": 859, "symmetry": "A", "relative_intensity": 9, "raman_active": true, "kinetic_energy": "H 81%", "motion": "turns H₂O groups"}, {"frequency_cm-1": 906, "symmetry": "A", "relative_intensity": 3, "raman_active": true, "kinetic_energy": "H 53%, C 45%", "motion": "bends C₇H₂O₆ groups"}, {"frequency_cm-1": 925, "symmetry": "A", "relative_intensity": 0, "raman_active": true, "kinetic_energy": "H 73%, C 26%", "motion": "bends C₇H₂O₆ groups"}, {"frequency_cm-1": 947, "symmetry": "A", "relative_intensity": 2, "raman_active": true, "kinetic_energy": "O 52%, C 45%", "motion": "stretches C–C"}, {"frequency_cm-1": 960, "symmetry": "A", "relative_intensity": 3, "raman_active": true, "kinetic_energy": "C 71%, O 18%", "motion": "stretches C–C"}, {"frequency_cm-1": 984, "symmetry": "A", "relative_intensity": 4, "raman_active": true, "kinetic_energy": "O 40%, C 33%, H 27%"}, {"frequency_cm-1": 1133, "symmetry": "A", "relative_intensity": 0, "raman_active": true, "kinetic_energy": "C 35%, O 34%, H 31%"}, {"frequency_cm-1": 1145, "symmetry": "A", "relative_intensity": 2, "raman_active": true, "kinetic_energy": "C 46%, H 31%, O 23%"}, {"frequency_cm-1": 1249, "symmetry": "A", "relative_intensity": 0, "raman_active": true, "kinetic_energy": "H 48%, C 43%", "motion": "bends C₇H₂O₆ groups"}, {"frequency_cm-1": 1339, "symmetry": "A", "relative_intensity": 0, "raman_active": true, "kinetic_energy": "C 55%, H 27%, O 18%", "motion": "stretches C–O symmetrically"}, {"frequency_cm-1": 1372, "symmetry": "A", "relative_intensity": 31, "raman_active": true, "kinetic_energy": "C 58%, O 41%", "motion": "stretches C–O symmetrically"}, {"frequency_cm-1": 1423, "symmetry": "A", "relative_intensity": 35, "raman_active": true, "kinetic_energy": "C 71%, O 27%", "motion": "stretches C–O symmetrically"}, {"frequency_cm-1": 1444, "symmetry": "A", "relative_intensity": 4, "raman_active": true, "kinetic_energy": "C 86%", "motion": "stretches C–C"}, {"frequency_cm-1": 1561, "symmetry": "A", "relative_intensity": 69, "raman_active": true, "kinetic_energy": "C 63%, O 25%", "motion": "stretches C–O"}, {"frequency_cm-1": 1589, "symmetry": "A", "relative_intensity": 5, "raman_active": true, "kinetic_energy": "C 89%", "motion": "stretches C–C antisymmetrically"}, {"frequency_cm-1": 1607, "symmetry": "A", "relative_intensity": 31, "raman_active": true, "kinetic_energy": "C 50%, H 35%"}, {"frequency_cm-1": 1625, "symmetry": "A", "relative_intensity": 37, "raman_active": true, "kinetic_energy": "C 69%, O 24%", "motion": "stretches C–O antisymmetrically"}, {"frequency_cm-1": 1643, "symmetry": "A", "relative_intensity": 10, "raman_active": true, "kinetic_energy": "H 82%", "motion": "bends H₂O groups"}, {"frequency_cm-1": 1650, "symmetry": "A", "relative_intensity": 9, "raman_active": true, "kinetic_energy": "H 53%, C 34%", "motion": "bends H₂O groups"}, {"frequency_cm-1": 1672, "symmetry": "A", "relative_intensity": 1, "raman_active": true, "kinetic_energy": "C 66%, H 26%"}, {"frequency_cm-1": 1699, "symmetry": "A", "relative_intensity": 3, "raman_active": true, "kinetic_energy": "H 70%, C 22%", "motion": "bends H₂O groups"}, {"frequency_cm-1": 3211, "symmetry": "A", "relative_intensity": 0, "raman_active": true, "kinetic_energy": "H 92%", "motion": "stretches C–H"}, {"frequency_cm-1": 3254, "symmetry": "A", "relative_intensity": 0, "raman_active": true, "kinetic_energy": "H 92%", "motion": "stretches C–H"}, {"frequency_cm-1": 3374, "symmetry": "A", "relative_intensity": 52, "raman_active": true, "kinetic_energy": "H 94%", "motion": "stretches O–H"}, {"frequency_cm-1": 3455, "symmetry": "A", "relative_intensity": 100, "raman_active": true, "kinetic_energy": "H 95%", "motion": "stretches O–H"}, {"frequency_cm-1": 3480, "symmetry": "A", "relative_intensity": 13, "raman_active": true, "kinetic_energy": "H 95%", "motion": "stretches O–H"}, {"frequency_cm-1": 3490, "symmetry": "A", "relative_intensity": 56, "raman_active": true, "kinetic_energy": "H 94%", "motion": "stretches O–H"}, {"frequency_cm-1": 3571, "symmetry": "A", "relative_intensity": 28, "raman_active": true, "kinetic_energy": "H 93%", "motion": "stretches O–H antisymmetrically"}, {"frequency_cm-1": 3712, "symmetry": "A", "relative_intensity": 16, "raman_active": true, "kinetic_energy": "H 94%", "motion": "stretches O–H"}]}, "structure": {"cell": {"a": 5.35, "b": 6.273, "c": 8.14, "alpha": 97.94, "beta": 105.17, "gamma": 110.21}, "sites": [["Cd", "1a", -0.007, -0.0023, -0.0055], ["H", "1a", 0.0272, 0.4537, 0.5023], ["H", "1a", 0.0797, 0.4461, 0.9478], ["H", "1a", 0.3439, 0.1763, 0.7416], ["H", "1a", 0.3877, 0.1772, 0.559], ["H", "1a", 0.3712, 0.755, 0.8259], ["H", "1a", 0.4959, 0.5662, 0.7884], ["H", "1a", 0.6671, 0.9651, 0.5878], ["H", "1a", 0.7989, 0.292, 0.7973], ["C", "1a", 0.2953, 0.8219, 0.2544], ["C", "1a", 0.5007, 0.724, 0.3416], ["C", "1a", 0.6772, 0.8168, 0.5097], ["C", "1a", 0.6815, 0.2567, 0.1595], ["C", "1a", 0.6944, 0.4524, 0.2962], ["C", "1a", 0.8804, 0.5347, 0.4622], ["C", "1a", 0.8811, 0.7252, 0.5816], ["O", "1a", 0.0524, 0.8097, 0.7366], ["O", "1a", 0.1384, 0.7182, 0.097], ["O", "1a", 0.3001, 1.0039, 0.3409], ["O", "1a", 0.4566, 0.2694, 0.681], ["O", "1a", 0.4712, 0.1684, 0.0223], ["O", "1a", 0.504, 0.5416, 0.2355], ["O", "1a", 0.5422, 0.7238, 0.8559], ["O", "1a", 0.8911, 0.2033, 0.1984], ["O", "1a", 0.9878, 0.2983, 0.8562]], "relaxed_in": "r²SCAN", "starting_structure": "a measured one from the Crystallography Open Database"}, "ground_state": {"method": "r²SCAN", "program": "dft", "energy_above_hull_meV_per_atom": 148, "magnetic_order": "none"}, "notes_on_the_results": {"notes": ["The Born charges, as means over directions and each element's atoms, are 2.60 for Cd, 0.49 for H, 0.72 for C and −1.28 for O. A line's dipole needn't follow from the mean Born charges, since their principal values run from 0.09 to 1.22 for H, from −1.37 to 3.20 for C and from −3.24 to −0.08 for O."]}, "run_times": {"this_property": ["r²SCAN DFPT Γ-point phonons, permittivity and Born charges with their ground state (25 atoms, 48 k-points, further k-points of its own for the field's response): 58 s on 16 vCPUs (AMD EPYC)."]}}